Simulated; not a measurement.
{"formula": "Tl2MnF5·H2O", "space_group": "Cmcm", "property": "altermagnetism and spin splitting", "method": {"name": "r²SCAN+U+rVV10 (U = 1.7 eV on Mn)", "program": "dft", "known_error": "Its classing of a given order agreed with a second analysis for all 137 antiferromagnets in our tests, and r²SCAN overstated the largest splitting by 40% in the one metal that we set against photoemission (Yang et al., arXiv:2405.12575)."}, "notes": ["These values belong to the calculated collinear order, which may well not be the real one, and another order would have others.", "In the calculated order, spins are opposed in all of the Mn–Mn pairs at 4.20 Å and in none at 6.06 Å. The real crystal's pattern can be another.", "A mean splitting is over a k-mesh with points where symmetry allows no splitting, which in our tests made it typically 5% too low, and can hide most of a small one.", "The remaining notes are on the crystal's structure and ground state.", "In our tests on five chlorides and bromides, the gap in r²SCAN with a U was up to 1.5 eV too narrow. We have tested no fluoride, whose gap may be several eV too narrow.", "r²SCAN+U+rVV10 can choose the wrong magnetic order, or give one to a crystal that really has none."], "caution": "Some of these results are doubtful; see the notes after them.", "structure": {"cell": {"a": 9.336, "b": 7.719, "c": 8.394}, "sites": [["Tl", "8g", 0.2112, 0.293, 0.25], ["Mn", "4a", 0, 0, 0], ["O", "4c", 0, 0.5426, 0.25], ["H", "8f", 0, 0.3816, 0.6565], ["F", "4c", 0, -0.0048, 0.25], ["F", "8e", 0.1988, 0, 0], ["F", "8f", 0, 0.243, 0.005]], "relaxed_in": "r²SCAN+U+rVV10 (U = 1.7 eV on Mn)", "starting_structure": "a calculated one from the Materials Project"}, "values": {"is_altermagnet": true, "largest_spin_moment_within_a_sphere_μB": 3.28, "wave_type": "d", "mean_splitting_in_the_top_1_eV_of_filled_states_eV": 0.014, "mean_splitting_in_the_bottom_1_eV_of_empty_states_eV": 0.001, "largest_splitting_in_those_filled_states_eV": 0.106, "is_clearly_below_other_sorts_of_order": false, "best_other_order_less_best_altermagnet_meV_per_magnetic_atom": -0.2}, "ground_state": {"method": "r²SCAN+U+rVV10", "program": "dft", "energy_above_hull_meV_per_atom": 0, "magnetic_order": "antiferromagnetic"}, "notes_on_the_results": {"notes": ["It is an altermagnet, of d-wave type. No translation or inversion takes one spin's atoms to the other's, but a twofold rotation does. So the two spins' bands are split, with a sign that changes across two surfaces through Γ. Of the orders that were searched, the best that isn't an altermagnet lies within 0.5 meV per Mn of it, which is too close to rank. That compares the best order of each sort on the structure and k-points of the search's rougher runs, and so leaves out what each gains by relaxing. An order that alternates from cell to cell is no altermagnet. For each of the 5 distinct ways to double the cell, the one that is most like this order was also run, with no atom moved from this order's own relaxed structure. The lowest of those, which alternates across the (100) planes, lies within 0.5 meV per Mn of it, which is too close to rank. The energy that is given for the best other order counts the lowest of the doubled cells too.", "The splittings leave out spin–orbit coupling, and are between each band and the same band of the other spin at its k-point. The largest splitting found in the top 1 eV of the filled states is 0.11 eV, between −1.00 and −0.90 eV from the valence top, at a point near k = (0.67, 0.25, 0.25). Bands are paired in order of energy, which understates a splitting where they cross. Here k is in the reciprocal axes of the conventional cell."]}, "run_times": {"this_property": ["r²SCAN+U+rVV10 single point, 6 runs (spin-polarised): from 13 s (22 atoms, 64 k-points) to 35 s (44 atoms, 32 k-points) on 16 vCPUs (AMD EPYC), summing to 2.4 min."]}}